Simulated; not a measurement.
{"formula": "ScTeBr", "space_group": "Pmmn", "property": "electric field gradients and quadrupole couplings", "method": {"name": "r²SCAN+rVV10", "program": "dft", "known_error": "In our tests on 74 crystals, 83 quadrupole couplings of various elements lay typically 10% from the measured ones, and within 25% four times in five, though small ones can be far off."}, "notes": ["The gradients are for atoms at rest. Vzz is the tensor's principal value of largest size. A coupling is the size of eQVzz/h, for the isotope's tabulated quadrupole moment Q (Stone, IAEA, INDC(NDS)-0833, 2021).", "Spin–orbit coupling is left out, which can move the gradients at and beside Te. In our tests it moved some heavy elements' by next to nothing, and Bi's in Bi₂Se₃ by over half."], "caution": "The crystal's structure or ground state is in some doubt; see the notes after the results.", "values": {"sites": {"Sc": {"Vzz_1e21_V_per_m2": 1.55, "asymmetry": 0.02, "isotope": "45Sc", "quadrupole_coupling_size_MHz": 8.25, "highest_NQR_line_MHz": 1.77}, "Te": {"Vzz_1e21_V_per_m2": 5.52, "asymmetry": 0.71}, "Br": {"Vzz_1e21_V_per_m2": -12.1, "asymmetry": 0.33, "Vzz_axis": "along b", "isotope": "79Br", "quadrupole_coupling_size_MHz": 90.1, "highest_NQR_line_MHz": 45.9}}}, "structure": {"origin_choice": 2, "cell": {"a": 3.949, "b": 5.808, "c": 7.923}, "sites": [["Sc", "2a", 0.25, 0.25, 0.1427], ["Te", "2b", 0.25, 0.75, 0.1273], ["Br", "2b", 0.25, 0.75, 0.631]], "relaxed_in": "r²SCAN+rVV10", "starting_structure": "a calculated one, made by putting other elements into a structure from the Materials Project or the Crystallography Open Database and relaxing it with the learned potential PET-OMat"}, "ground_state": {"method": "r²SCAN+rVV10", "program": "dft", "energy_above_hull_meV_per_atom": 23, "magnetic_order": "none"}, "notes_on_the_results": {"notes": ["By Löwdin's projections, Br's p orbital along the axis of Vzz holds 1.87 electrons, and the two across it 1.77 each on average. These counts move charge from anions to cations, so they compare only between sites with like neighbours, and to about 0.03 electron. In our tests an imbalance of under 0.2 electron followed the gradient poorly.", "The remaining notes are on the crystal's structure and ground state.", "At its size, the gap in r²SCAN+rVV10 is typically 20 to 40% too narrow, by our tests, and can be under half the real one."]}, "run_times": {"this_property": ["r²SCAN+rVV10 single point with electric field gradients (6 atoms, 210 k-points): 25 s on 4 vCPUs (Intel Xeon).", "r²SCAN+rVV10 single point (6 atoms, 210 k-points): 24 s on 4 vCPUs (Intel Xeon).", "Together these used 3.3 vCPU-minutes."]}}